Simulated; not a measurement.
{"formula": "Ir2AuSn4", "space_group": "R-3m", "property": "Mössbauer parameters", "of": {"nucleus": "193Ir"}, "method": {"name": "r²SCAN", "program": "dft", "known_error": "These runs use's own PAW data, which differ from the ground state's."}, "notes": ["Spin–orbit coupling is left out, which can move the gradients at and beside Ir, Au and Sn. In our tests it moved some heavy elements' by next to nothing, and Bi's in Bi₂Se₃ by over half."], "values": {"sites": {"Ir": {"isomer_shift_mm_per_s": -0.1, "quadrupole_splitting_mm_per_s": -1.47, "Vzz_1e21_V_per_m2": -9.52, "asymmetry": 0, "Vzz_axis": "along c (along its bonds to Au and Sn)"}}}, "structure": {"cell": {"a": 4.284, "c": 28.07}, "sites": [["Ir", "6c", 0, 0, 0.0986], ["Au", "3a", 0, 0, 0], ["Sn", "6c", 0, 0, 0.1985], ["Sn", "6c", 0, 0, 0.388]], "relaxed_in": "r²SCAN", "starting_structure": "a calculated one from the Alexandria database"}, "ground_state": {"method": "r²SCAN", "program": "dft", "energy_above_hull_meV_per_atom": 9, "magnetic_order": "none"}, "notes_on_the_results": {"notes": ["The parameters are for atoms at rest. Velocities are for the γ ray of 73 keV. The splitting has the sign of eQVzz, for the ground level's tabulated quadrupole moment Q of +751 mb (Stone, IAEA, INDC(NDS)-0833, 2021).", "By Löwdin's projections in the DFT code, Ir's d orbitals hold 8.27 electrons, and dxy + dx²−y² − (dxz + dyz)/2 − dz² is +0.05, with z along the axis of Vzz. These counts move charge from anions to cations, so they compare only between sites with like neighbours, and to about 0.03 electron. A positive imbalance makes Vzz more positive, but uneven p orbitals, which aren't counted, often outweigh it.", "The isomer shift is against Ir metal, from the density at the nucleus by a straight line that is fitted to the measured shifts of 7 sites. So few sites make the known error itself unsure, and five of them are complex ions, which we calculated in salts of our own choice."]}, "run_times": {"this_property": ["r²SCAN single point with electric field gradients (7 atoms, 3,200 k-points): 57 s on 4 vCPUs (Intel Xeon).", "r²SCAN single point with electric field gradients on a coarser k-mesh as a check (7 atoms, 1,350 k-points): 46 s on 4 vCPUs (Intel Xeon).", "r²SCAN single point (7 atoms, 722 k-points): 20 s on 4 vCPUs (AMD EPYC).", "Together these used 8.2 vCPU-minutes."]}}